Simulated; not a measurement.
{"material": "A free film of monoclinic (P2₁/c) HfO2 with (010) faces, 6 layers of cations thick, at its crystal's own lattice, with 2 × (NH3 taken up) on each face of the cell", "series": ["A free film of monoclinic (P2₁/c) HfO2 with (010) faces, 6 layers of cations thick, at its crystal's own lattice, with both faces ended alike. What changes is the ending.", "A free film of HfO2 with faces that come from the fluorite cube's {100}, 6 layers of cations thick, at its crystal's own lattice, with 2 × (NH3 taken up) on each face of the cell. What changes is the phase and its face.", "A free film of monoclinic (P2₁/c) HfO2 with (010) faces, 6 layers of cations thick, at its crystal's own lattice, with n × (NH3 taken up) on each face of the cell. What changes is the number n.", "A free film of a compound in the phase monoclinic (P2₁/c) with (010) faces, 6 layers of cations thick, at its crystal's own lattice, with 2 × (NH3 taken up) on each face of the cell. What changes is the compound."], "method": "Plane-wave PAW DFT in VASP 6.6.1, with static nuclei and a 600 eV cutoff, on a neutral periodic film of Hf12O24H12N4 with 14 Å of vacuum and a dipole correction. It was cut from the crystal's r²SCAN+rVV10 structure (indexed on a cell of 5.087, 5.183 and 5.249 Å at 90.0°, 99.3° and 90.0°), with a face of 5.087 × 5.249 Å at 80.7°. Energies are on a 2×2 k-mesh that is shifted off Γ. Levels are on a 2×2 one with Γ, which can miss a band's edge, and so are HSE06's energies, as differences from r²SCAN+rVV10's. One-shot HSE06 is HSE06's energy and levels on r²SCAN+rVV10's orbitals, without self-consistency. There is no vibrational energy, substrate or electrode. The learned potential PET-MAD, with an electrostatic term of ours, relaxed 760 arrangements of a face on 1 cut of the crystal, with the inside held, and then 41 whole films. With its steps, r²SCAN+rVV10 relaxed 3 structures, and this is the lowest that keeps the phase. The others ended +0.06 and +0.06 eV from it. No larger cell was searched, and no other phase unless the film fell into it. Every atom was free, with no symmetry. The other functionals' values are single points on that structure and on its crystal's. By our own marks, a film keeps its phase if at most a twentieth of its middle layers' bonds break, as few are new, and as vectors they lie within 0.42 Å of the crystal's on average. A bond that moves by over 1.2 Å counts as broken.", "known_errors": ["r²SCAN+rVV10's adsorption energies of water, with no vibrations, against 10 heats measured on oxides' powders: 39% off on average (our mark is 25%), and 10 are too large in size; the changes between them are 59% off (mark 50%), and 26 of 33 go the right way. This missed our marks.", "r²SCAN+rVV10's adsorption energies of water and ammonia, with no vibrations, against 6 from thermal desorption off single faces of TiO2 and MgO: 24% off on average (our mark is 25%), and 5 are too large in size; the changes between them are 40% off (mark 50%), and 6 of 6 go the right way. This met our marks.", "r²SCAN+rVV10's surface energies with water, against 7 measured on powders: 62% off on average (our mark is 25%), and 0 are too large in size; the changes between them are 92% off (mark 50%), and 13 of 17 go the right way. This missed our marks.", "The crystals' ionisation energies in HSE06, one-shot or self-consistent, against 9 from photoemission on oxides and GaN: 7% off on average (our mark is 10%), and 3 are too large in size; the changes between them are 71% off (mark 50%), and 24 of 27 go the right way. This missed our marks.", "A search with twice the effort, from another seed, found a lower form, by over 0.02 J/m², in 3 of 34 films with an ending or moved ions that keep their phase. The largest gain was 0.09 J/m², or 8% of their mean surface energy.", "The records give the forms so found, but a film with no such start may have missed as much.", "With hydrogen on the faces, the levels depend on which of several nearly tied arrangements is lowest. In 33 of our first 94 watered films with several forms, those within 0.1 eV of each other differed by over 0.5 eV in the vacuum's step, and by up to 1.9 eV, or 30% of an ionisation energy.", "In PBEsol, Quantum ESPRESSO's energies for each area differ from VASP's by 1.1% on average, in 82 of our bare films.", "On average over the 348 of our bare HfO2 films that had both, one-shot HSE06 differs from self-consistent HSE06 by 0.3% in the energy for each area, +0.05 eV (+0.6%) in the ionisation energy and +0.13 eV (+2.5%) in the gap.", "Another code, our DFT code, with its own PAW files, puts the polar, antipolar and tetragonal crystals' r²SCAN+rVV10 energies over the monoclinic's within 2.1 meV per cation of VASP's, and within 3.5%."], "thickness_at_the_crystal's_density_nm": 1.55, "r²SCAN+rVV10_phase": "Of the 42 bonds that its middle has as cut, it has broken 0, and it has made 0 new. As vectors they lie 0.02 Å from the crystal's. The coordination there is 6.8. So it keeps its phase.", "energies": {"about": "The film's energy over that of its crystal and the gases, for the area of its two faces, so it's their mean. The cell takes up 4 NH3, as free molecules at 0 K.", "surface_energy_J_per_m2": {"r²SCAN+rVV10": 0.741, "r²SCAN": 0.729, "PBEsol": 0.607, "LDA": 0.34, "one-shot HSE06": 0.808, "HSE06": 0.802, "spread_as_percent_of_the_main_value": 63}, "the_compound's_usual_phase": "monoclinic (P2₁/c)", "the_film's_energy_over_that_phase's_crystal_and_the_gases_meV_per_cation": {"r²SCAN+rVV10": 203.1, "r²SCAN": 199.9, "PBEsol": 166.5, "LDA": 93.1, "one-shot HSE06": 221.6, "HSE06": 219.7}, "coverage": "7.59 × (NH3 taken up) per nm²", "energy_of_the_change_from_the_bare_film_eV": {"for": "each (NH3 taken up)", "r²SCAN+rVV10": -0.867, "r²SCAN": -0.686, "PBEsol": -0.716, "LDA": -1.145, "one-shot HSE06": -0.513, "HSE06": -0.518, "methods_agree_on_the_sign": "yes"}}, "r²SCAN+rVV10_stress": {"about": "The film's stress beyond its crystal's, as the mean of its two faces. It's positive where a face would shrink, and x is along the cell's first axis.", "surface_stress_N_per_m": {"xx": -1.31, "yy": 0.04, "xy": 0.12}}, "levels_eV": {"the_top's_vacuum_over_the_bottom's": {"r²SCAN+rVV10": -0.01, "r²SCAN": -0.01, "PBEsol": -0.01, "LDA": -0.01, "HSE06": -0.01}, "about_the_edges": "Against the vacuum beside each face. The film's own edges are its last filled and first empty levels, wherever in the film they lie. The crystal's edges are those of the bulk, placed by the mean potential at the middle layers' cations, so they leave out surface states and confinement.", "the_film's_own_edges": {"r²SCAN+rVV10": {"top": {"ionisation_energy": 4.58, "electron_affinity": 0.6}, "bottom": {"ionisation_energy": 4.59, "electron_affinity": 0.61}, "gap": 3.98}, "one-shot HSE06": {"top": {"ionisation_energy": 5.32, "electron_affinity": 0.64}, "bottom": {"ionisation_energy": 5.33, "electron_affinity": 0.65}, "gap": 4.68}, "HSE06": {"top": {"ionisation_energy": 5.25, "electron_affinity": 0.66}, "bottom": {"ionisation_energy": 5.26, "electron_affinity": 0.68}, "gap": 4.58}}, "the_crystal's_edges": {"r²SCAN+rVV10": {"top": {"ionisation_energy": 4.71, "electron_affinity": 0.16}, "bottom": {"ionisation_energy": 4.72, "electron_affinity": 0.17}, "gap": 4.55}, "one-shot HSE06": {"top": {"ionisation_energy": 5.45, "electron_affinity": -0.31}, "bottom": {"ionisation_energy": 5.46, "electron_affinity": -0.3}, "gap": 5.75}, "HSE06": {"top": {"ionisation_energy": 5.37, "electron_affinity": -0.29}, "bottom": {"ionisation_energy": 5.38, "electron_affinity": -0.28}, "gap": 5.66}}, "change_in_the_crystal's_ionisation_energy_from_the_bare_film_as_the_faces'_mean": {"r²SCAN+rVV10": -3.55, "one-shot HSE06": -3.55, "HSE06": -3.65, "methods_agree_on_the_sign": "yes"}}, "r²SCAN+rVV10_structure": {"about": "Coordinations are Hoppe's effective ones, with their weighted bond lengths. An anion's charge is Bader's, with its hydrogens'. A face's anions are those down to 1.2 Å under its outer layer of cations.", "space_group_within_0.05_A": "Pc", "its_cut_leaves_two_like_faces": true, "the_crystal": {"coordination": 6.8, "bond_A": 2.125, "bader_charge_e": 2.65, "anions": ["4 O on 3 cations at 2.08 Å, -1.30 e", "4 O on 4 cations at 2.19 Å, -1.35 e"]}, "layers_of_cations_from_the_top": {"coordination": [6.5, 6.7, 6.8, 6.8, 6.7, 6.5], "bond_A": [2.139, 2.127, 2.127, 2.127, 2.127, 2.139], "bader_charge_e": [2.61, 2.65, 2.65, 2.65, 2.65, 2.61]}, "spacings_between_them_A": [2.592, 2.597, 2.589, 2.597, 2.593], "their_changes_from_the_crystal's_percent": [0.0, 0.2, -0.1, 0.2, 0.0], "each_face's_anions_and_any_foreign_ones_inside": {"top": ["1 NH2 on 2 cations at 2.23 Å, -0.61 e", "1 NH3 on 1 cation at 2.41 Å, +0.06 e", "1 O on 2 cations at 2.02 Å, -1.28 e", "1 O on 3 cations at 2.12 Å, -1.32 e", "1 OH on 2 cations at 2.18 Å, -0.72 e"], "bottom": ["1 NH2 on 2 cations at 2.23 Å, -0.61 e", "1 NH3 on 1 cation at 2.41 Å, +0.06 e", "1 O on 2 cations at 2.02 Å, -1.28 e", "1 O on 3 cations at 2.12 Å, -1.32 e", "1 OH on 2 cations at 2.18 Å, -0.72 e"]}, "cell_A": [[5.087, 0.0, 0.0], [0.849, 5.18, 0.0], [0.0, 0.0, 32.6]], "fractional_positions": {"H": "0.2716 0.6629 0.7858; 0.9944 0.8834 0.7834; 0.9899 0.5732 0.7727; 0.5018 0.0829 0.7662; 0.6847 0.8075 0.7520; 0.1971 0.2957 0.7280; 0.1970 0.7957 0.2720; 0.6845 0.3075 0.2480; 0.5016 0.5830 0.2338; 0.9894 0.0731 0.2273; 0.9944 0.3832 0.2166; 0.2713 0.1624 0.2142", "N": "0.0972 0.7206 0.7709; 0.5670 0.9682 0.7421; 0.5669 0.4682 0.2578; 0.0970 0.2204 0.2291", "O": "0.4900 0.4682 0.7317; 0.0653 0.1799 0.7259; 0.9168 0.8211 0.6786; 0.4433 0.0222 0.6589; 0.4462 0.5271 0.6571; 0.9274 0.3321 0.6441; 0.0782 0.6687 0.5947; 0.5566 0.9854 0.5818; 0.5582 0.4862 0.5774; 0.0795 0.1681 0.5641; 0.9274 0.8355 0.5153; 0.4494 0.5209 0.5010; 0.4494 0.0209 0.4990; 0.9275 0.3356 0.4847; 0.0796 0.6681 0.4359; 0.5582 0.9861 0.4226; 0.5565 0.4854 0.4182; 0.0781 0.1686 0.4053; 0.9273 0.8319 0.3559; 0.4462 0.0271 0.3429; 0.4432 0.5222 0.3411; 0.9167 0.3211 0.3213; 0.0652 0.6799 0.2741; 0.4900 0.9682 0.2682", "Hf": "0.2849 0.7903 0.7046; 0.7076 0.2204 0.6932; 0.7299 0.7099 0.6263; 0.2785 0.2956 0.6125; 0.2818 0.7949 0.5463; 0.7267 0.2108 0.5331; 0.7267 0.7108 0.4669; 0.2818 0.2949 0.4537; 0.2784 0.7955 0.3875; 0.7298 0.2099 0.3737; 0.7075 0.7204 0.3068; 0.2849 0.2903 0.2954"}}, "run_times": ["a crystal's r²SCAN+rVV10 relaxation in VASP, with steps from PET-MAD (12 atoms): 473 s on 16 vCPUs (AMD EPYC).", "a search of the faces with the learned potential PET-MAD, 5 runs (36 to 52 atoms): 112 to 546 s each on 16 vCPUs (AMD EPYC, Intel Xeon).", "a film's r²SCAN+rVV10 relaxation in VASP, with steps from PET-MAD, 4 runs (36 to 52 atoms): 463 to 546 s each on 16 vCPUs (AMD EPYC, Intel Xeon).", "relaxations with the learned potential PET-MAD, 3 runs (36 to 52 atoms): 22 to 32 s each on 8 vCPUs (AMD EPYC, Intel Xeon).", "a film's single points in VASP, in r²SCAN+rVV10, r²SCAN, PBEsol and the LDA, with Bader's charges by critic2, 2 runs (36 to 52 atoms): 526 to 772 s each on 16 vCPUs (Intel Xeon).", "a film's one-shot HSE06 single point in VASP, after one in r²SCAN+rVV10, 2 runs (36 to 52 atoms): 325 to 523 s each on 16 vCPUs (Intel Xeon).", "a film's HSE06 single point in VASP, after one in r²SCAN+rVV10, 2 runs (36 to 52 atoms): 2,075 to 2,612 s each on 32 vCPUs (Intel Xeon).", "a crystal's single points in VASP, in r²SCAN+rVV10, r²SCAN, PBEsol and the LDA, with Bader's charges by critic2 (12 atoms): 205 s on 8 vCPUs (AMD EPYC).", "a crystal's one-shot HSE06 single point in VASP, after one in r²SCAN+rVV10, 2 runs (12 atoms): 109 to 135 s each on 8 vCPUs (AMD EPYC).", "a crystal's HSE06 single point in VASP, after one in r²SCAN+rVV10 (12 atoms): 406 s on 16 vCPUs (Intel Xeon).", "a crystal's single points in VASP, in r²SCAN+rVV10, r²SCAN, PBEsol and the LDA, with Bader's charges by critic2 (12 atoms): 176 s on 16 vCPUs (AMD EPYC).", "a crystal's HSE06 single point in VASP, after one in r²SCAN+rVV10 (12 atoms): 583 s on 32 vCPUs (AMD EPYC).", "a molecule's r²SCAN+rVV10 relaxation in VASP, and its single points in the other functionals (4 atoms): 344 s on 16 vCPUs (Intel Xeon)."]}